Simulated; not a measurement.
{"formula": "Y6PTe3Se2", "space_group": "C2/m", "property": "relaxed structure and formation energy", "method": {"name": "r²SCAN+rVV10", "program": "dft"}, "notes": ["A learned potential took the relaxation's first steps, and DFT finished it. No distortion of lower symmetry was looked for, except any that an order of spins or orbitals brings, so the crystal may be unstable against one.", "The values with spin–orbit coupling rest on a further run, with no atom moved. All the others leave it out.", "The hull is built from a list of measured and predicted phases of these elements, in the same method. Most of those were relaxed by a learned potential and then loosely by DFT, which in a few left the potential's cell as it was.", "In our tests the cohesive energies of 22 transition metals missed by 0.4 eV per atom on average, and a compound carries its elements' errors in proportion.", "The states at the Fermi level are averaged over about 0.1 eV.", "A label such as Y1 counts that element's sites, in the structure's order.", "Our list of phases has no other structure of this formula, so none was compared."], "structure": {"cell": {"a": 7.204, "b": 12.487, "c": 7.372, "beta": 108.99}, "sites": [["Y", "4i", 0.2433, 0, 0.7841], ["Y", "8j", 0.2289, 0.1581, 0.2128], ["P", "2a", 0, 0, 0], ["Te", "2d", 0, 0.5, 0.5], ["Te", "4h", 0, 0.1714, 0.5], ["Se", "4g", 0, 0.3342, 0]], "relaxed_in": "r²SCAN+rVV10", "before_relaxation": {"source": "a calculated one from the Alexandria database", "space_group": "C2/m", "cell": {"a": 7.246, "b": 12.541, "c": 7.429, "beta": 108.89}, "sites": [["Y", "4i", 0.2434, 0, 0.7847], ["Y", "8j", 0.2284, 0.1583, 0.212], ["P", "2a", 0, 0, 0], ["Te", "2d", 0, 0.5, 0.5], ["Te", "4h", 0, 0.1713, 0.5], ["Se", "4g", 0, 0.3343, 0]]}}, "values": {"formation_energy_eV_per_atom": -1.837, "energy_above_hull_meV_per_atom": 9, "cohesive_energy_eV_per_atom": 5.38, "band_gap_eV": 0.0, "states_at_fermi_level_per_eV_per_atom": 0.38, "unenhanced_sommerfeld_coefficient_mJ_per_K2_per_mol_of_atoms": 0.9, "density_g_per_cm3": 5.85, "volume_Å3_per_atom": 26.13, "magnetic_order": "none", "formation_energy_with_spin_orbit_eV_per_atom": -1.832, "band_gap_with_spin_orbit_eV": 0.0, "states_at_fermi_level_with_spin_orbit_per_eV_per_atom": 0.38, "dimensions_of_bonding": 3, "is_polar": false, "nearest_neighbours_Å": {"Y–P": 2.72, "Y–Se": 2.88, "Y–Te": 3.08}, "neighbours": {"Y1": "1 P at 2.72 Å, 2 Se at 2.89 Å and 3 Te (2 at 3.11 and 1 at 3.21 Å) [YPSe₂Te₃ octahedron, angles 83 to 96°]", "Y2": "1 P at 2.72 Å, 2 Se at 2.88 and 2.89 Å and 3 Te (2 at 3.08 and 1 at 3.18 Å) [YPSe₂Te₃ octahedron, angles 82 to 96°]", "P": "6 Y at 2.72 Å", "Te1": "6 Y (4 at 3.08 and 2 at 3.21 Å)", "Te2": "6 Y (2 at 3.08, 2 at 3.11 and 2 at 3.18 Å)", "Se": "6 Y (2 at 2.88 and 4 at 2.89 Å)"}, "shortest_distances_of_other_pairs_Å": {"Y–Y": 3.74}, "lowest_mixture_of_other_formulas": [{"formula": "Y2TeSe", "space_group": "P6_3/mmc", "share_of_atoms": 0.667, "formation_energy_eV_per_atom": -1.85, "structure_is_by_analogy": true}, {"formula": "Y2PTe", "space_group": "P6_3/mmc", "share_of_atoms": 0.333, "formation_energy_eV_per_atom": -1.838, "structure_is_by_analogy": true}], "energy_above_that_mixture_meV_per_atom": 9}, "notes_on_the_results": {"notes": ["Through its 1 P, 3 Te and 2 Se, each Y shares edges with 12 Y, and corners with 6 Y (Y–P/Se/Te–Y 174 to 180°).", "The formation energy is relative to hcp Y (ferromagnetic in r²SCAN+rVV10, unlike the real metal; the moments lower that metal by about 40 meV per Y atom), black P (measured enthalpies usually start from red P or else from white P, which lies higher), trigonal Te and trigonal Se.", "The relaxed crystal is itself among the listed phases, one from Alexandria.", "No lower state came from starting with parallel spins."], "on_the_method": {"known_error": "On compounds with a large volume per atom in our tests, it missed measured formation enthalpies by 0.06 eV per atom and volumes by 1.7% on average. Its competing phases and elements may have used any of our builds. Put on one zero, their energies agreed within 0.13 meV per atom in nine of ten, but about one magnetic run in fifty ended in another state."}}, "run_times": {"relaxation_and_ground_state": ["The learned potential PET-MAD, first guess at the structure, which DFT may not use (12 atoms): 13 s on 4 vCPUs (AMD EPYC).", "r²SCAN+rVV10 single point (12 atoms, 30 k-points, spin-polarised): 22 s on 4 vCPUs (AMD EPYC).", "r²SCAN+rVV10 single point, 4 runs (12 atoms): from 7 s (108 k-points, light settings) to 16 s (288 k-points) on 16 vCPUs (AMD EPYC), summing to 47 s.", "r²SCAN+rVV10 relaxation (12 atoms, 5×5×5 k-mesh, 6 steps): 15 s on 16 vCPUs (AMD EPYC).", "r²SCAN+rVV10 single point with band energies (12 atoms, 160 k-points, bands at 241 k-points): 22 s on 16 vCPUs (AMD EPYC).", "r²SCAN+rVV10 single point with density of states (12 atoms, 4×4×4 k-mesh, 8×8×8 k-mesh for the density of states): 12 s on 16 vCPUs (AMD EPYC).", "r²SCAN+rVV10+SOC single point with density of states (12 atoms, 4×4×4 k-mesh, 8×8×8 k-mesh for the density of states): 50 s on 16 vCPUs (AMD EPYC).", "Together these used 41 vCPU-minutes."]}}